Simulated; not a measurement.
{"formula": "CsNpPo2", "space_group": "P6_3/mmc", "property": "refractive index and optical absorption", "method": {"name": "r²SCAN+rVV10 by independent particles, moved to HSE06's gap, without excitons, local fields, phonons or spin–orbit coupling", "program": "dft", "known_error": "We have no test on magnets, and in our tests on 54 other crystals with direct gaps over 1.2 eV, it missed the refractive index measured below the gap by 3% on average."}, "notes": ["Spin–orbit coupling, which is left out, splits a partly filled f shell, and may change the gap and this spectrum markedly.", "The onsets share the error of HSE06's gap. We have no test on such magnets, and in our tests on four magnetic dioxides of actinides HSE06 missed the measured gap by 0.3 eV on average.", "The remaining notes are on the crystal's structure and ground state.", "Nearly all the compounds of Po from which the hull is built are copies of like elements' compounds, so a missing competing phase is likelier than usual.", "A partly filled 5f shell has several states in r²SCAN, and a calculation can end in one that is up to 0.1 eV per atom above the lowest, with another gap and another ranking of the magnetic orders.", "The ground state's moments on neptunium are the spins alone, without the orbital moments that spin–orbit coupling brings. The real moments on neptunium, and their order, may be quite different, or they may vanish.", "With moments on an open 5f shell, the gap in r²SCAN+rVV10 was typically one to two thirds of HSE06's in our tests, both without spin–orbit coupling, which may narrow them.", "r²SCAN+rVV10 can choose the wrong magnetic order, or give one to a crystal that really has none."], "caution": "Some of these results are doubtful; see the notes after them.", "structure": {"cell": {"a": 4.725, "c": 18.031}, "sites": [["Cs", "2c", "1/3", "2/3", 0.25], ["Np", "2a", 0, 0, 0], ["Po", "4f", "1/3", "2/3", 0.5993]], "relaxed_in": "r²SCAN+rVV10", "starting_structure": "a guess, made by putting other elements into another crystal's structure, with its cell estimated from like compounds, by learned potentials and a fit to DFT's volumes"}, "values": {"refractive_index_at_long_wavelengths": 2.62, "electronic_permittivity": 6.84, "refractive_index_at_589_nm": 3.1, "refractive_index_at_589_nm_by_polarisation": {"across c": 3.23, "along c": 2.85}, "birefringence_at_long_wavelengths": 0.247, "birefringence_at_589_nm": 0.47, "abbe_number": null, "onset_of_direct_absorption_at_1_per_μm_eV": 1.88, "onset_above_band_gap_eV": 0.26, "onset_of_direct_absorption_at_10_per_μm_eV": 2.24, "direct_absorption_at_589_nm_per_μm": 7.1, "efficiency_of_an_ideal_solar_cell_0.5_μm_thick_by_direct_absorption_percent": 21.3}, "ground_state": {"method": "r²SCAN+rVV10", "program": "dft", "energy_above_hull_meV_per_atom": 0, "magnetic_order": "antiferromagnetic"}, "notes_on_the_results": {"notes": ["Every transition is moved up by 0.71 eV, which makes the least direct gap 1.62 eV, as in HSE06. That is also its band gap.", "The transition across r²SCAN+rVV10's least direct gap is forbidden or nearly so: its Kane energy 2|p|²/m is under 0.01 eV. The first transition at that point whose mean Kane energy is 1 eV or more lies 0.34 eV higher.", "Some polarisation reaches 1 per μm at 1.86 eV, and at 2.17 eV all of them do, a spread of 0.31 eV. By axis, it is first reached at 1.87 eV across c and 2.16 eV along c.", "Up to 9 eV, the mean ε₂, smoothed by 0.1 eV, has peaks of 4.5 at 2.4 eV, 4.5 at 2.8 eV and 9.0 at 6.3 eV.", "Light of 589 nm lies above the direct gap, so the index there is the real part of a complex one, which we haven't tested and which can change fast with the wavelength. The mean index doesn't rise from 656 nm to 486, where it is 3.14 and 2.83, so it has no Abbe number.", "Sunlight (AM1.5G) offers 24.9 mA/cm² above the band gap of 1.62 eV, of which a film 500 nm thick on a mirror, with no reflection at its front, absorbs 17.7. With only the radiative loss of a perfect absorber with that gap, a film's efficiency would be 21.3%.", "In a magnet one shift for all transitions is crude, and those within an ion's own shell, which colour many such crystals, are missing. Its magnetic order, with its orbitals, has less symmetry than the given structure, and so adds to any difference between polarisations. Domains, or warmth, would average that part out. With Np and Po, spin–orbit coupling could lower the edge by anything from almost nothing to about 1.2 eV, and no value from this spectrum is corrected for that. If p, d or f levels of Np and Po form a band edge, spin–orbit coupling mixes them, which can brighten a weak or forbidden transition, though not one that parity forbids, and can shrink the spread between polarisations. r²SCAN+rVV10 misplaces the f levels of Np, so the transitions from or to them are unreliable.", "The order of its spins splits polarisations that the given structure makes alike, so the spread of the onsets is unsure, and the birefringence may owe something to that order.", "The remaining notes are on the crystal's structure and ground state.", "Four compounds that might be among its lowest competing phases went uncalculated, so the energy above the hull may be too low."]}, "run_times": {"this_property": ["HSE06 single point, 2 runs (32 atoms, 4 k-points, spin-polarised): 67 to 85 min each on 32 vCPUs (Intel Xeon).", "PBEsol+U single point, with its SCF unconverged (32 atoms, 3 k-points, spin-polarised): 6.0 min on 4 vCPUs (Intel Xeon).", "PBEsol+U single point (32 atoms, 3 k-points, spin-polarised): 7.5 min on 16 vCPUs (Intel Xeon).", "PBEsol+U search for the lowest filling of the orbitals, with its SCF unconverged (32 atoms, 3 k-points, spin-polarised, light settings): 4.0 min on 4 vCPUs (Intel Xeon).", "r²SCAN+rVV10 single point with independent-particle optics, with its SCF unconverged, 4 runs (32 atoms, 48 k-points, spin-polarised): from 39 min to 60 min (both of those: 324 empty bands) on 16 vCPUs (Intel Xeon), summing to 3.2 h.", "r²SCAN+rVV10 single point with independent-particle optics, 2 runs (32 atoms, 48 k-points, spin-polarised): 42 min (1 k-point for the optics, 154 empty bands) and 1.9 h (324 empty bands, k·p interpolation between the k-points) on 32 vCPUs (AMD EPYC).", "Together these used 216 vCPU-hours."]}}